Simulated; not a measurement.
{"step": "Ti(CH3)Cl3* + H* → Ti(CH3)Cl2* + HCl*", "face": "C49-TiSi₂(021)", "about": "Part of a network of reactions for the thermal atomic layer deposition of TiSi2 on itself. The slab was cut from the crystal at rev-vdW-DF2's lattice (a = 3.537, b = 13.585, c = 3.572 Å), and is 8.6 Å thick, with its lowest 56% of atoms held and Si outermost. In rev-vdW-DF2 it had the lowest surface energy, by only 0.1%, of 34 endings of 9 low-index faces that aren't polar, each in its smallest cell, at chemical potentials midway between those of the film's equilibria with its two neighbouring solids. In rev-vdW-DF2's tests of this slab with Cl, CO and an adatom, a finer k-mesh than the energies' moved an energy of adsorption by up to 0.010 eV (0.7%), a wider cell (where the site was the same) by 0.01 eV (0.8%), and more held layers by 0.04 eV (3.3%), where the percentages are of those energies' mean size. By rev-vdW-DF2's static energies this ending would take up more Si even at the film's Si-poor limit, so a lone fragment here binds to a face that would probably be partly covered. The solid TiSi2 of a cycle's reactions is the usual form, against which this one's static energy is -0.015 eV an atom in rev-vdW-DF2. The film is taken to be this form of the crystal, though it may grow in another, or be amorphous.", "method": "Plane-wave PAW DFT in our DFT code. rev-vdW-DF2 made the structures and vibrations, from starts that learned potentials proposed, and r²SCAN+rVV10, optB88-vdW and RPBE are single points on those structures. optB88-vdW is close kin to rev-vdW-DF2, so their agreement shows little, and RPBE has no dispersion, so it binds large fragments too weakly. A star marks what is adsorbed. Each fragment is alone in its cell on a clean face, where a film that grows is crowded and rough. Energies are electronic, with no zero-point energy unless they say so. The slab is Ti30Si60, with its lowest 50 atoms held, in a cell of 1.36 nm² by 27.5 Å, with a dipole correction. Its k-mesh is 2×2 shifted for structures and 3×3 for energies, which are extrapolated from a Gaussian smearing of 0.2 eV. Each energy had a search for lower electronic states. rev-vdW-DF2's also tested for a magnet, and the other methods have spin only where it found one. Wavenumbers are with the slab held still, so by the reduced mass the stretch of a bond to one of its atoms is too low, by up to about half where that atom is much the lighter. Reactants and products are each at their lowest found, and apart, from runs that aren't among those timed here. For a metal complex that any cycle doses, a whole silane, H2, O2, O3 and N2O, that is only among the forms in which it lands from the gas. Atoms count as bonded within 1.22 times the sum of their covalent radii plus 0.1 Å, and hollows of different stacking aren't told apart.", "search": "The learned potential PET-MAD began 36 scans and 80 guesses with the bonds half made, and refined the lowest. Another learned potential climbed from 32 copies of the lowest tops. DFT tried 3 of the lowest paths, and a lower one may exist. Moves between sites and conformers are taken to be faster than the step. One calculator jumped between all these structures, which is the likely cause of any warning on its trajectory's energy.", "known_errors": ["Against 15 barriers of small molecules on Ru, Rh, Ir and NiAl, derived from measurements (three are those of functionals that match molecular beams, one of them RPBE), the mean absolute error was 0.41 eV (46% of the mean size) in rev-vdW-DF2, 0.50 (55%) in r²SCAN+rVV10, 0.35 (39%) in optB88-vdW and 0.16 (18%) in RPBE. On average rev-vdW-DF2 put the 7 from the gas 0.56 eV (77%) too low, the 5 splittings on the surface 0.29 eV (31%) too low and the 3 recombinations 0.28 eV (22%) too high. In rev-vdW-DF2, 29 differences between them of over 0.2 eV (0.87 on average) were 58% off, and 86% had the right sign. So rev-vdW-DF2 missed our pass mark (0.2 eV and 25%, with differences under 50% off and 85% right in sign). RPBE met it. Trends between faces are barely tested. No measured case had a halogen, a precursor or a large ligand, or was on Mo or a silicide.", "In all 26 whole reactions that were checked against tabulated enthalpies (of metal halides, carbonyls and RuO₄), all four methods put the way from the gaseous precursor to the film too far uphill, by a mean 1.6 to 1.9 eV a molecule (47% to 57% of the mean size). Their spread doesn't show this error, and how it's shared among the steps is unknown.", "A random 162 steps were searched again on PET-MAD alone, about three times as hard and from another seed. In rev-vdW-DF2 its top was over 0.1 eV lower (about 14% of a typical barrier) in 24, and that much higher in 11. Only 10 of the lower ones were converged saddles that lead to the products, and those were at most 0.5 eV lower.", "As a test of the program alone, VASP made r²SCAN+rVV10 single points on the same structures for 1099 steps of smaller fragments without spin. Its barriers differed from our DFT code's by a mean 0.004 eV (0.6% of their mean size), and by at most 0.03."], "outcome": "On the lowest proposed path DFT couldn't converge this step's saddle, so the barrier is only an estimate, which may be too high or too low. The top is no stationary point: DFT relaxed it with its reacting coordinates held where PET-MAD's path was highest, and with springs on any other bond within the adsorbate that was about to part. ", "reaction_energy_eV": {"rev-vdW-DF2": 0.19, "r²SCAN+rVV10": 0.26, "optB88-vdW": 0.35, "RPBE": 0.84, "range": "0.65 eV, 159% of their mean size (0.16 eV without RPBE)", "signs": "agree"}, "in_rev-vdW-DF2": {"apart": {"Ti(CH3)Cl3*": "no bond to the slab", "H*": "H to 1 Si", "Ti(CH3)Cl2*": "Ti to 3 Si and 3 Ti; C to 1 Si; Cl to 2 Ti", "HCl*": "no bond to the slab"}, "at_the_top": {"bonds_to_the_slab_Å": {"Ti1–Si(s)": [2.69, 2.69], "Cl6–Ti(s)": [2.83], "Cl7–Ti(s)": [2.67], "H9–Si(s)": [1.63]}, "own_bonds_Å": {"Ti1–C2": 2.09, "C2–H3": 1.11, "C2–H4": 1.1, "C2–H5": 1.1, "Ti1–Cl6": 2.3, "Ti1–Cl8": 2.21, "Cl7–H9": 1.68}, "bader_charge_e": -0.72, "bader_charges_e": {"Ti1": 1.65, "C2": -0.44, "H3": 0.0, "H4": 0.04, "H5": 0.01, "Cl6": -0.62, "Cl7": -0.53, "Cl8": -0.55, "H9": -0.27}, "work_function_eV": {"clean": 4.95, "with_it": 5.07}, "d_band_centre_of_the_bonded_atoms_when_clean_eV": 1.01, "largest_move_of_a_slab_atom_Å": 0.21, "wavenumbers_cm-1": "196i 44 52 69 79 82 92 107 125 136 140 161 197 334 347 401 441 472 477 526 1017 1090 1340 1359 2848 2990 3038"}}, "notes": ["Ti(CH3)Cl3* is taken as it lands from the gas, with no full bond from its Ti to the slab. A form with one may be much lower, and may be the one in which it lands on another face."], "doubts": ["Some of these results are doubtful; see the notes after them."], "notes_on_the_results": {"doubts": ["Ti(CH3)Cl2* moves an atom of the slab by 1.48 Å, so it doesn't simply lie on the face as that was cut."]}, "run_times": ["a search for a fragment's poses with the learned potential PET-MAD (98 atoms): 825 s on 16 vCPUs (Intel Xeon).", "a search for a step's saddles with the learned potential PET-MAD (99 atoms): 4,968 s on 16 vCPUs (AMD EPYC).", "rev-vdW-DF2 search for a saddle and its ends in our DFT code, with the learned potential PET-MAD choosing the steps (99 atoms): 5,972 s on 16 vCPUs (Intel Xeon).", "rev-vdW-DF2 relaxation of a slab in our DFT code (90 atoms): 52 s on 16 vCPUs (Intel Xeon).", "rev-vdW-DF2 single point on a slab in our DFT code, with a search for lower electronic states, 3 runs (90 to 99 atoms): 22 to 1,081 s each on 16 vCPUs (AMD EPYC, Intel Xeon).", "r²SCAN+rVV10 single point on a slab in our DFT code, with a search for lower electronic states, 2 runs (90 to 99 atoms): 124 to 209 s each on 16 vCPUs (AMD EPYC).", "optB88-vdW single point on a slab in our DFT code, with a search for lower electronic states, 2 runs (90 to 99 atoms): 68 to 72 s each on 16 vCPUs (AMD EPYC, Intel Xeon).", "RPBE single point on a slab in our DFT code, with a search for lower electronic states, 2 runs (90 to 99 atoms): 38 to 41 s each on 16 vCPUs (AMD EPYC).", "searches for saddles and their ends with a learned potential, and not DFT (99 atoms): 25 s on one shared H100.", "rev-vdW-DF2 force constants of an adsorbate by finite differences in our DFT code, 2 runs (99 atoms): 468 to 630 s each on 16 vCPUs (AMD EPYC)."]}